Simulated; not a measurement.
{"formula": "CsHgTe2", "space_group": "Cccm", "property": "orbital make-up of the electronic states", "method": {"name": "r²SCAN+rVV10, with Löwdin's projections of the states", "program": "our DFT code", "known_error": "In our tests on 61 crystals, our DFT code and VASP agreed within 0.05 eV on a centre and 1 point on a share nine times in ten, but another choice of orbitals often changes a share by 10 to 60% of itself, and typically moves a centre by 0.1 eV, or by 0.3 for an early metal's d and 0.7 for a metal's p."}, "notes": ["Our DFT code projects the states on free atoms' orbitals, made orthogonal by Löwdin's method, and our own script averages over energy, so counts and shares are approximate.", "A shell's centre is the mean energy of the middle 80% of its filled states, over all its element's atoms, and its marks are the means around their 10% and 90% points. Its count includes its share of the bonds, so a formally empty shell has one too.", "Energies are from the Fermi level, and states are counted down to −17 eV. A shell may have gaps between its marks, so its centre is a mean and needn't be a level. Weight in a distant band can pull a mark far out, and the centre too.", "Densities of states are of both spins, and are converged to about 5%, except beside narrow peaks and in dips. Those at the Fermi level are averaged over about 0.1 eV, so beside a steep edge they take in its tail.", "The empty d shell of Cs isn't projected on, though those of Ca, Sr and Ba are. So the other atoms' figures take in part of that weight, and can read up to about a fifth higher than they would beside one of those three.", "The rest of the states lies in shells that aren't named, such as most elements' outer s, or in no orbital, as between the atoms. Most metals' empty p shells aren't projected on, so their neighbours' counts and shares take in part of that weight.", "These states are calculated without spin–orbit coupling, which would split Cs 5p, Hg 5d and Te 5p."], "caution": "The crystal's structure or ground state is in some doubt; see the notes after the results.", "structure": {"cell": {"a": 7.481, "b": 11.797, "c": 7.507}, "sites": [["Cs", "4e", 0.25, 0.25, 0], ["Hg", "4a", 0, 0, 0.25], ["Te", "8l", 0.221, 0.8822, 0]], "relaxed_in": "r²SCAN+rVV10", "starting_structure": "a calculated one from the Alexandria database"}, "values": {"filled_shells": {"Cs 5p": {"electrons_per_atom": 6.0, "centre_eV": -9.04, "lower_mark_eV": -9.1, "upper_mark_eV": -8.9}, "Hg 5d": {"electrons_per_atom": 9.9, "centre_eV": -7.31, "lower_mark_eV": -7.7, "upper_mark_eV": -6.9}, "Te 5s": {"electrons_per_atom": 1.9, "centre_eV": -11.06, "lower_mark_eV": -11.9, "upper_mark_eV": -7.3}, "Te 5p": {"electrons_per_atom": 4.7, "centre_eV": -2.23, "lower_mark_eV": -5.4, "upper_mark_eV": -0.7}}, "states_at_the_fermi_level_per_eV_per_atom": 0.28, "mean_states_per_eV_per_atom_in_ranges_from_the_fermi_level": {"−1.5 to 0 eV": 0.51, "−0.3 to 0 eV": 0.43, "0 to 0.3 eV": 0.26, "0 to 1.5 eV": 0.25}, "shares_at_the_fermi_level_percent": {"Te 5p": 86, "Te 5s": 3, "Hg 5d": 2, "the rest": 9}, "states_at_the_fermi_level_per_eV_per_atom_of_its_element": {"Hg 5d": 0.018, "Te 5s": 0.017, "Te 5p": 0.48}}, "ground_state": {"method": "r²SCAN+rVV10", "program": "our DFT code", "energy_above_hull_meV_per_atom": 110, "magnetic_order": "none"}, "notes_on_the_results": {"notes": ["Within 1.5 eV of the Fermi level the density of states, per eV and atom and averaged over about 0.1 eV, is highest (0.87) at −1.20 eV. Within 1.5 eV of the Fermi level it is lowest (0.12) at +0.95 eV.", "The remaining notes are on the crystal's structure and ground state.", "The crystal's relaxation moved far from the starting structure."]}, "run_times": {"this_property": ["Our DFT code, r²SCAN+rVV10 single point with density of states (8 atoms, 180 k-points, 1,089-point k-mesh for the density of states): 16 s on 16 vCPUs (AMD EPYC)."]}}